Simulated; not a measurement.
{"material": "C2/m Ta₂Te₃(20-1) on P-62m TaN(10-11)", "family": "joints between two conductors", "design": {"substrate": "TaN", "film": "Ta2Te3", "fit": 1}, "method": "One abrupt interface between two stoichiometric slabs in vacuum, at 0 K, with the film strained to the substrate. Indices are on the axes of each space group's standard setting. Each crystal was relaxed beforehand in r²SCAN+rVV10 in VASP. The learned potential PET-MAD ranked its faces and endings, and with D3 chose the arrangement, and but for magnetic metals and some other magnets set the film's thinning and inner displacements and each slab's far face, which DFT holds as they are. r²SCAN+rVV10 in our DFT code (PAW, 480 eV, dipole correction) relaxed up to 6 Å on each side of the interface, and the same atoms of each slab alone, for up to three pairs of endings. The values are those of the pair with the highest work of separation less the cost of its two cuts, which is the potential's less what the bare slabs gain in DFT.", "check_against_measurements": {"summary": "The works were compared with published values for 30 pairs. The 6 pairs of solid elements, whose values rest on estimated surface energies, were 0.27 J/m² off (root mean square), but the 24 of a metal on a carbide, nitride or boride, mostly measured as liquid drops and then raised by 28% (the median by which the solid metals' calculated surface energies exceed their liquids' measured surface tensions), were 1.3 J/m² too high on average, and their differences hardly beat predicting none (1.15 against 1.26 J/m²). The work functions of 41 faces, nearly all of elements, were 0.31 eV off, and 0.11 eV too low on average. Works between other compounds, and the distance, are unchecked. About a fifth of the library was added after this comparison: most of its magnets, ordered alloys and semimetals, every crystal of over 24 atoms, and those with Pr, Nd or a noble gas.", "properties": {"work of separation": {"bar": "missed, with an error in a change of 1.18 J/m², against a bar of 0.45 and 1.44 for predicting no change", "least_change_taken_as_resolved": "1.45 J/m²"}, "contact potential": {"bar": "missed, with an error in a change of 0.41 eV, against a bar of 0.30 and 0.82 for predicting no change", "least_change_taken_as_resolved": "0.45 eV"}}}, "warnings": ["Nothing tests how far the two crystals would react in time, or whether this interface could be grown. Other faces, endings or oxygen contents can give very different values."], "substrate": {"formula": "TaN", "space_group": "P-62m", "lattice_lengths_A": [5.193, 5.193, 2.905], "face": "(10-11)", "cells_in_the_ending": 1, "outer_planes_before_relaxing": "N, Ta at 0.6 Å, TaN at 1.0 Å, Ta at 1.4 Å", "on_the_relaxed_bare_face": "each element's outermost atom lies at a depth of 0.0 Å for N and 0.6 Å for Ta", "bare_work_function_eV": 4.09}, "film": {"formula": "Ta2Te3", "space_group": "C2/m", "lattice_lengths_A": [14.65, 3.519, 12.299], "face": "(20-1)", "cells_in_the_ending": 1, "outer_planes_before_relaxing": "Te, Te₂ at 0.8 Å, Ta at 1.9 Å, Ta at 2.3 Å", "on_the_relaxed_bare_face": "each element's outermost atom lies at a depth of 0.0 Å for Te and 1.9 Å for Ta", "note": "The lattice lengths are the unstrained crystal's, and the bare levels the strained film's.", "bare_work_function_eV": 4.81}, "fit": "3 cells of Ta₂Te₃(20-1) on 4 of TaN(10-11), with [010] along [1-210], in 111.2 Å² and 180 atoms; the film is strained by +4.3% and −1.6% in the plane and −0.6% along its normal", "values": {"work_of_separation_J_per_m2": 0.9, "shortest_distance_across_A": 2.77, "contact_potential_eV": 0.71}, "standard_errors": {}, "definitions": {"work_of_separation_J_per_m2": "The energy to part the interface into two relaxed slabs, with the film still strained.", "shortest_distance_across_A": "The shortest distance between an atom of the substrate and one of the film.", "contact_potential_eV": "The film's work function less the substrate's, on the bare faces that join."}, "search": ["the learned potential PET-MAD, with D3's dispersion, relaxed 32 placings, and has a work of separation of 0.99 J/m² for this one", "TaN ends, before relaxing and in one cell of its face, in N, Ta at 0.6 Å, TaN at 1.0 Å, Ta at 1.4 Å", "Ta₂Te₃ ends, before relaxing and in one cell of its face, in Te, Te₂ at 0.8 Å, Ta at 1.9 Å, Ta at 2.3 Å"], "other_endings": [], "bonding": "shortest distance across 2.77 Å (Te–Ta, the film's atom first); contacts within 1.17 times their covalent radii and 0.7 Å of both atoms' shortest: Te–Ta 7.2 per nm² at 2.77–3.55 Å", "structure": {"cell_A": [[10.385, 0.0, 0.0], [5.193, 10.707, 0.0], [0.0, 0.0, 40.32]], "symbols": "N Ta Ta N Ta N N Ta Ta N Ta N N Ta Ta N Ta N N Ta Ta N Ta N N Ta Ta N Ta N N Ta Ta N Ta N N Ta Ta N Ta N N Ta Ta N Ta N N Ta Ta N Ta N N Ta Ta N Ta N N Ta Ta N Ta N N Ta Ta N Ta N N Ta Ta N Ta N N Ta Ta N Ta N N Ta Ta N Ta N N Ta Ta N Ta N N Ta Ta N Ta N N Ta Ta N Ta N N Ta Ta N Ta N N Ta Ta N Ta N Te Te Te Ta Ta Ta Ta Te Te Te Te Te Te Ta Ta Ta Ta Te Te Te Te Te Te Ta Ta Ta Ta Te Te Te Te Te Te Ta Ta Ta Ta Te Te Te Te Te Te Ta Ta Ta Ta Te Te Te Te Te Te Ta Ta Ta Ta Te Te Te", "substrate_atoms": 120, "positions_from_the_learned_potential_A": [[6.16, 4.71, 7.41], [5.23, 3.07, 8.01], [2.59, 0.84, 8.29], [0.6, 1.02, 8.19], [2.62, 4.36, 8.66], [3.59, 2.4, 9.21], [6.2, 3.25, 9.78], [5.19, 1.42, 10.31], [5.18, 4.75, 10.7], [3.16, 4.73, 10.71], [2.6, 2.68, 11.11], [3.61, 0.85, 11.67], [1.01, 1.68, 12.2], [2.6, 5.2, 12.75], [5.19, 3.15, 13.16], [3.15, 3.15, 13.16], [2.59, 1.1, 13.57], [6.2, 4.63, 14.11], [1.02, 0.1, 14.65], [2.6, 3.62, 15.21], [5.18, 1.57, 15.62], [3.16, 1.57, 15.6], [5.17, 4.88, 16.0], [6.19, 3.07, 16.55], [3.57, 3.87, 17.14], [2.59, 1.92, 17.63], [10.34, 0.14, 18.02], [5.7, 5.36, 18.0], [5.2, 3.3, 18.44], [0.96, 1.61, 18.85], [8.76, 10.07, 7.41], [7.83, 8.43, 8.01], [5.19, 6.19, 8.29], [3.2, 6.37, 8.19], [5.22, 9.72, 8.66], [6.18, 7.75, 9.21], [8.8, 8.6, 9.78], [7.79, 6.77, 10.31], [7.78, 10.11, 10.7], [5.75, 10.08, 10.71], [5.2, 8.03, 11.11], [6.21, 6.21, 11.67], [3.61, 7.04, 12.2], [5.19, 10.55, 12.75], [7.79, 8.51, 13.16], [5.75, 8.51, 13.16], [5.19, 6.46, 13.56], [8.8, 9.98, 14.11], [3.6, 5.46, 14.64], [5.19, 8.99, 15.22], [7.77, 6.92, 15.6], [5.74, 6.94, 15.61], [7.78, 10.23, 16.03], [8.78, 8.4, 16.55], [6.17, 9.26, 17.18], [5.17, 7.33, 17.65], [12.98, 5.46, 18.03], [8.38, 10.65, 18.11], [7.82, 8.57, 18.39], [3.54, 6.98, 18.84], [11.36, 4.71, 7.41], [10.42, 3.07, 8.01], [7.78, 0.84, 8.29], [5.79, 1.02, 8.19], [7.81, 4.36, 8.66], [8.78, 2.4, 9.21], [11.4, 3.25, 9.78], [10.38, 1.42, 10.31], [10.37, 4.75, 10.7], [8.35, 4.73, 10.71], [7.79, 2.68, 11.11], [8.8, 0.85, 11.67], [6.21, 1.68, 12.2], [7.79, 5.2, 12.75], [10.39, 3.15, 13.16], [8.35, 3.15, 13.16], [7.78, 1.11, 13.56], [11.4, 4.62, 14.1], [6.2, 0.11, 14.65], [7.78, 3.63, 15.21], [10.37, 1.56, 15.61], [8.34, 1.58, 15.6], [10.39, 4.88, 15.97], [11.4, 3.05, 16.51], [8.77, 3.91, 17.1], [7.77, 1.96, 17.64], [5.17, 0.12, 18.07], [11.01, 5.32, 17.97], [10.37, 3.27, 18.31], [6.19, 1.61, 18.87], [13.95, 10.07, 7.41], [13.02, 8.43, 8.01], [10.38, 6.19, 8.29], [8.39, 6.37, 8.19], [10.41, 9.72, 8.66], [11.37, 7.75, 9.21], [13.99, 8.6, 9.78], [12.98, 6.77, 10.31], [12.97, 10.11, 10.7], [10.94, 10.08, 10.71], [10.39, 8.03, 11.11], [11.4, 6.21, 11.67], [8.8, 7.04, 12.2], [10.39, 10.55, 12.75], [12.98, 8.51, 13.16], [10.94, 8.51, 13.16], [10.38, 6.46, 13.56], [13.99, 9.98, 14.11], [8.8, 5.46, 14.64], [10.38, 8.99, 15.21], [12.98, 6.94, 15.6], [10.96, 6.94, 15.58], [12.97, 10.24, 16.01], [13.97, 8.43, 16.54], [11.34, 9.27, 17.12], [10.38, 7.3, 17.61], [7.72, 5.41, 18.03], [13.55, 10.66, 18.06], [12.93, 8.61, 18.38], [8.79, 6.84, 18.79], [6.78, 0.51, 32.91], [10.24, 7.84, 32.16], [5.06, 4.27, 32.05], [5.05, 1.56, 31.0], [11.97, 9.58, 30.61], [5.05, 6.53, 30.28], [6.79, 3.83, 29.92], [6.79, 1.14, 28.88], [10.24, 8.26, 28.73], [5.06, 4.86, 28.02], [5.05, 0.11, 25.59], [5.03, 7.34, 24.85], [6.75, 3.87, 24.78], [6.78, 1.12, 23.63], [10.27, 9.18, 23.33], [6.79, 6.12, 22.95], [5.06, 3.33, 22.64], [5.02, 0.67, 21.53], [11.99, 7.9, 21.37], [6.87, 4.37, 20.77], [3.32, 0.51, 32.91], [6.78, 7.84, 32.16], [11.98, 4.27, 32.05], [1.59, 1.56, 31.0], [8.51, 9.58, 30.61], [11.98, 6.53, 30.28], [3.32, 3.83, 29.92], [3.33, 1.14, 28.88], [6.78, 8.26, 28.73], [11.98, 4.86, 28.02], [1.59, 0.11, 25.59], [11.99, 7.37, 24.78], [3.35, 3.88, 24.75], [3.33, 1.13, 23.68], [6.7, 9.16, 23.38], [3.35, 6.08, 22.89], [1.61, 3.32, 22.71], [1.6, 0.66, 21.58], [8.46, 8.01, 21.48], [3.27, 4.25, 20.66], [10.25, 0.51, 32.91], [13.71, 7.84, 32.16], [8.52, 4.27, 32.05], [8.52, 1.56, 31.0], [5.05, 9.58, 30.61], [8.51, 6.53, 30.28], [10.25, 3.83, 29.92], [10.25, 1.14, 28.88], [13.7, 8.26, 28.73], [8.52, 4.86, 28.02], [8.52, 0.11, 25.59], [8.52, 7.41, 24.85], [10.26, 3.93, 24.76], [10.23, 1.13, 23.67], [13.75, 9.15, 23.31], [10.21, 6.15, 22.9], [8.49, 3.31, 22.74], [8.54, 0.69, 21.5], [5.09, 7.82, 21.4], [10.21, 4.32, 20.86]], "relaxed_positions_A": [[6.16, 4.71, 7.41], [5.23, 3.07, 8.01], [2.59, 0.84, 8.29], [0.6, 1.02, 8.19], [2.62, 4.36, 8.66], [3.59, 2.4, 9.21], [6.2, 3.25, 9.78], [5.19, 1.42, 10.31], [5.18, 4.75, 10.7], [3.16, 4.73, 10.71], [2.6, 2.68, 11.11], [3.61, 0.85, 11.67], [1.01, 1.68, 12.2], [2.6, 5.2, 12.75], [5.19, 3.15, 13.16], [3.15, 3.15, 13.16], [2.6, 1.1, 13.57], [6.21, 4.63, 14.11], [1.02, 0.09, 14.64], [2.6, 3.62, 15.21], [5.19, 1.59, 15.6], [3.16, 1.57, 15.59], [5.19, 4.88, 16.01], [6.21, 3.07, 16.56], [3.59, 3.87, 17.11], [2.61, 1.95, 17.64], [10.37, 0.12, 17.99], [5.74, 5.36, 17.98], [5.22, 3.29, 18.45], [0.98, 1.6, 18.83], [8.76, 10.07, 7.41], [7.83, 8.43, 8.01], [5.19, 6.19, 8.29], [3.2, 6.37, 8.19], [5.22, 9.72, 8.66], [6.18, 7.75, 9.21], [8.8, 8.6, 9.78], [7.79, 6.77, 10.31], [7.78, 10.11, 10.7], [5.75, 10.08, 10.71], [5.2, 8.03, 11.11], [6.21, 6.21, 11.67], [3.61, 7.04, 12.2], [5.19, 10.55, 12.75], [7.79, 8.51, 13.16], [5.75, 8.51, 13.16], [5.19, 6.46, 13.57], [8.81, 9.98, 14.12], [3.61, 5.45, 14.63], [5.2, 8.98, 15.22], [7.79, 6.94, 15.58], [5.74, 6.94, 15.6], [7.79, 10.22, 16.03], [8.81, 8.4, 16.55], [6.2, 9.25, 17.14], [5.2, 7.34, 17.67], [12.99, 5.46, 17.99], [8.39, 10.67, 18.05], [7.86, 8.56, 18.44], [3.57, 6.97, 18.84], [11.36, 4.71, 7.41], [10.42, 3.07, 8.01], [7.78, 0.84, 8.29], [5.79, 1.02, 8.19], [7.81, 4.36, 8.66], [8.78, 2.4, 9.21], [11.4, 3.25, 9.78], [10.38, 1.42, 10.31], [10.37, 4.75, 10.7], [8.35, 4.73, 10.71], [7.79, 2.68, 11.11], [8.8, 0.85, 11.67], [6.21, 1.68, 12.2], [7.79, 5.2, 12.75], [10.39, 3.15, 13.16], [8.35, 3.15, 13.16], [7.79, 1.1, 13.57], [11.41, 4.63, 14.1], [6.2, 0.1, 14.64], [7.78, 3.62, 15.21], [10.38, 1.57, 15.58], [8.34, 1.58, 15.59], [10.39, 4.88, 15.99], [11.42, 3.05, 16.51], [8.78, 3.9, 17.08], [7.81, 1.96, 17.64], [5.19, 0.13, 18.04], [11.02, 5.33, 17.96], [10.39, 3.23, 18.36], [6.21, 1.63, 18.87], [13.95, 10.07, 7.41], [13.02, 8.43, 8.01], [10.38, 6.19, 8.29], [8.39, 6.37, 8.19], [10.41, 9.72, 8.66], [11.37, 7.75, 9.21], [13.99, 8.6, 9.78], [12.98, 6.77, 10.31], [12.97, 10.11, 10.7], [10.94, 10.08, 10.71], [10.39, 8.03, 11.11], [11.4, 6.21, 11.67], [8.8, 7.04, 12.2], [10.39, 10.55, 12.75], [12.98, 8.51, 13.16], [10.94, 8.51, 13.16], [10.38, 6.46, 13.56], [14.0, 9.98, 14.11], [8.8, 5.45, 14.63], [10.38, 8.98, 15.21], [12.99, 6.95, 15.57], [10.95, 6.93, 15.58], [12.98, 10.23, 16.01], [14.0, 8.42, 16.55], [11.37, 9.27, 17.1], [10.41, 7.31, 17.63], [7.76, 5.43, 18.0], [13.56, 10.66, 18.03], [12.95, 8.57, 18.41], [8.81, 6.87, 18.81], [6.75, 0.5, 32.93], [10.21, 7.84, 32.18], [5.02, 4.26, 32.06], [5.02, 1.55, 31.02], [11.93, 9.57, 30.63], [5.02, 6.53, 30.29], [6.75, 3.82, 29.94], [6.75, 1.13, 28.89], [10.21, 8.26, 28.74], [5.02, 4.85, 28.04], [5.02, 0.11, 25.61], [4.99, 7.33, 24.89], [6.72, 3.89, 24.75], [6.75, 1.13, 23.66], [10.26, 9.14, 23.34], [6.74, 6.1, 22.99], [5.02, 3.29, 22.61], [4.99, 0.6, 21.55], [11.98, 7.9, 21.37], [6.84, 4.41, 20.78], [3.29, 0.5, 32.93], [6.74, 7.84, 32.18], [11.94, 4.26, 32.06], [1.56, 1.55, 31.02], [8.47, 9.57, 30.63], [11.94, 6.53, 30.29], [3.29, 3.82, 29.94], [3.29, 1.13, 28.89], [6.74, 8.26, 28.74], [11.94, 4.85, 28.04], [1.55, 0.11, 25.61], [11.96, 7.38, 24.81], [3.3, 3.89, 24.72], [3.29, 1.16, 23.7], [6.65, 9.15, 23.41], [3.32, 6.07, 22.91], [1.57, 3.27, 22.65], [1.57, 0.58, 21.61], [8.41, 8.02, 21.5], [3.26, 4.28, 20.65], [10.21, 0.5, 32.93], [13.67, 7.84, 32.18], [8.48, 4.26, 32.06], [8.48, 1.55, 31.02], [5.01, 9.57, 30.63], [8.48, 6.53, 30.29], [10.21, 3.82, 29.94], [10.21, 1.13, 28.89], [13.67, 8.26, 28.74], [8.48, 4.85, 28.04], [8.48, 0.11, 25.61], [8.48, 7.44, 24.87], [10.22, 3.96, 24.72], [10.2, 1.12, 23.68], [13.72, 9.14, 23.34], [10.19, 6.19, 22.92], [8.45, 3.28, 22.71], [8.49, 0.61, 21.54], [5.06, 7.8, 21.47], [10.15, 4.38, 20.86]], "largest_force_eV_per_A": 0.111}, "run_times": ["structure search with the learned potential PET-MAD and D3 (180 atoms): 233 s on 16 vCPUs (AMD EPYC).", "r²SCAN+rVV10 relaxation of a slab in our DFT code, 3 runs (60 to 180 atoms): 137 to 777 s each on 16 vCPUs (Intel Xeon).", "r²SCAN+rVV10 single point of a slab in our DFT code (180 atoms): 288 s on 60 vCPUs (Intel Xeon).", "r²SCAN+rVV10 single point of a slab in our DFT code, 2 runs (60 to 120 atoms): 152 to 223 s each on 16 vCPUs (Intel Xeon)."]}